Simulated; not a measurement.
{"formula": "Sc2AlSi2", "space_group": "P4/mbm", "property": "core-level binding energy in X-ray photoemission", "of": {"line": "Sc 2p3/2"}, "method": {"name": "HSE06 without the valence electrons' spin–orbit coupling, with a core electron lifted to the Fermi level on one atom in a supercell of 40 atoms, and the valence electrons relaxed (ΔSCF)", "program": "dft", "known_error": "In our tests without moments, this calculation in HSE06 missed 25 measured lines of B to Ti by 0.45 eV on average, mostly on the low side."}, "notes": ["The energies are the calculation's own, with no measured line to set their scale. In the supercell, the DFT code's search for a lower state of the electrons was off. Satellites, vibrations and surfaces are left out."], "structure": {"cell": {"a": 6.585, "c": 3.998}, "sites": [["Sc", "4g", 0.1759, 0.6759, 0], ["Al", "2b", 0, 0, 0.5], ["Si", "4h", 0.374, 0.874, 0.5]], "relaxed_in": "r²SCAN", "starting_structure": "a calculated one from the Materials Project"}, "values": {"binding_energy_from_the_fermi_level_eV": 398.33, "counted_from": "the Fermi level"}, "ground_state": {"method": "r²SCAN", "program": "dft", "energy_above_hull_meV_per_atom": 0, "magnetic_order": "none"}, "notes_on_the_results": {"notes": ["The same calculation in plain r²SCAN gives 400.77 eV. Part of that difference is the core's own, and alike in all of the element's crystals."]}, "run_times": {"this_property": ["HSE06 single point (10 atoms, 128 k-points): 21 s on 16 vCPUs (AMD EPYC).", "HSE06 ΔSCF core-level binding energy from a ground state and a spin-polarised core-hole run (40 atoms, 32 k-points): 28 min on 32 vCPUs (AMD EPYC).", "r²SCAN single point (10 atoms, 128 k-points): 7 s on 4 vCPUs (AMD EPYC).", "r²SCAN ΔSCF core-level binding energy from a ground state and a spin-polarised core-hole run (40 atoms, 32 k-points): 83 s on 16 vCPUs (AMD EPYC).", "Together these used 15 vCPU-hours."]}}